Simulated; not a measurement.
{"formula": "CaRh3GaSi", "space_group": "P-6m2", "property": "optical response and colour of a metal", "method": {"name": "r²SCAN", "program": "dft", "known_error": "In our tests on 21 metals, its reflectance near 633 nm missed the measured one by 4 percentage points in the median, but by 19 to 28 in copper, TiN and AuAl₂, and in an earlier test by 38 in VN."}, "notes": ["The spectrum is that of independent particles, without local fields or spin–orbit coupling. The free electrons' damping isn't calculated, but taken as 0.1 eV. The transitions between bands are smeared by 0.1 eV, and their lifetimes, which would smooth peaks and dips, are left out.", "A reflectance is a flat surface's at normal incidence, and the colour is that of its mirror reflection in daylight. They and ε are means over polarisations. The film is free-standing and has that mean ε, and the sunlight is AM1.5G. The sphere is far smaller than the wavelength, and a value for a range is a mean over photon energy.", "The lowest plasmon is taken as the first energy at which ε₁ rises through zero with an ε₂ under 2, or under 5 if that zero is sharp. The strongest peak of energy loss can lie far higher. Over 8 eV ε₁ often grazes zero, so the plasmon can be many eV wide, and another zero could have counted. Its energy hasn't been tested against measurement."], "structure": {"cell": {"a": 5.644, "c": 3.615}, "sites": [["Ca", "1a", 0, 0, 0], ["Rh", "3k", 0.5043, 0.4957, 0.5], ["Ga", "1c", "1/3", "2/3", 0], ["Si", "1e", "2/3", "1/3", 0]], "relaxed_in": "r²SCAN", "starting_structure": "a calculated one from the Open Quantum Materials Database"}, "values": {"unscreened_plasma_energy_of_free_electrons_eV": 5.57, "least_unscreened_plasma_energy_over_polarisations_eV": 2.97, "polarisation_of_plasmon_and_onset": "along c", "lowest_plasmon_eV": 16.98, "interband_onset_eV": null, "reflectance_percent": {"450 nm": 52, "550 nm": 66, "633 nm": 63, "650 nm": 63}, "permittivity_at_633_nm": {"ε1": -5.9, "ε2": 14}, "interband_ε2": {"0.5 eV": 20, "0.75 eV": 31, "1 eV": 36, "1.25 eV": 19, "1.5 eV": 20, "2 eV": 14, "3 eV": 7.5, "5 eV": 5.3}, "plasmonic_quality_−ε1/ε2_at_633_nm": 0.4, "colour_CIELAB": {"L*": 84, "a*": -6, "b*": 11, "C*": 12}, "sunlight_absorbed_by_an_opaque_piece_percent": 36, "daylight_through_a_10_nm_film_percent": 30, "width_of_hyperbolic_range_eV": 0.0, "absorption_of_a_small_sphere_in_water_um2_per_um3": {"400 to 700 nm": 23, "700 to 1350 nm": 4.3}, "mean_interband_ε2_from_800_to_2500_nm": 26}, "ground_state": {"method": "r²SCAN", "program": "dft", "energy_above_hull_meV_per_atom": 13, "magnetic_order": "none"}, "notes_on_the_results": {"notes": ["The free electrons' plasma energy is 5.57 eV (3.0 across c and 8.7 along c). The plasmon is given for light polarised along c, where the crystal conducts best. That polarisation's ε₁ first rises through zero at 4.60 eV, but with an ε₂ of 3.9 that is too damped to count as a plasmon. With such a loss a zero counts only if its width is under a fifth of its energy, and this one's width is 1.53 eV. The lowest zero that is sharp, or has little loss, is the plasmon at 16.98 eV.", "Up to 8 eV, the mean ε₂ of the transitions between bands has a local peak of 44 at 0.9 eV. For light polarised along c, the ε₂ of the transitions between bands is already over 1 at 0.3 eV, the lowest energy that is looked at, so no onset is given. A clear window, in which it stays under 1 just above the plasmon, is looked for only where the plasmon lies under 5 eV.", "At 633 nm, by axis, ε is 1.5 + 18i across c and −21 + 6.9i along c. Depending on the polarisation, it reflects 51% across c and 88% along c, a contrast of 37 points.", "The absorption of a small sphere of it in water has no strong, clear peak between 0.5 and 5 eV, but rises to 54 μm² per μm³ by 5 eV. The sphere's plasmon needs ε₁ near −3.5 and a small ε₂.", "From 3.60 eV to 4.59 eV, ε₁ is negative for one polarisation and positive for another, and that is the widest of several such stretches. But to count as hyperbolic it has to be larger in size than ε₂ in both, and no such range is 0.05 eV wide. Within that stretch it comes nearest at 4.28 eV, where ε is 2.5 + 5.5i across c and −2.1 + 4.0i along c."]}, "run_times": {"this_property": ["r²SCAN single point with independent-particle optics (6 atoms, 768 k-points, 92 bands, k·p interpolation between the k-points): 59 s on 4 vCPUs (AMD EPYC)."]}}